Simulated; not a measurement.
{"formula": "Cu2HgSiTe2Se2", "space_group": "C2", "property": "Pockels effect", "method": {"name": "r²SCAN perturbation theory for χ⁽²⁾, the Raman tensors and the Born charges, and r²SCAN+rVV10 finite displacements for the vibrations at Γ, in a clamped cell at 0 K and at low optical frequency", "program": "The DFT code, with our own scripts for combining those by Veithen, Gonze and Ghosez's formula", "known_error": "The error of these figures isn't known, since our tests against measurement counted no such run."}, "notes": ["Copper's filled 3d levels lie too high in r²SCAN, which often makes the gap far too narrow, so the electrons' response may be several times too large.", "The values leave out spin–orbit coupling.", "The remaining notes are on the crystal's structure and ground state.", "r²SCAN+rVV10 puts Cu's and Ag's filled d levels too high, so such a compound's gap is typically 0.6 to 1.1 eV too narrow, and can close."], "caution": "Some of these results are doubtful; see the notes after them.", "structure": {"cell": {"a": 12.661, "b": 5.932, "c": 5.909, "beta": 116.7}, "sites": [["Cu", "4c", 0.2499, 0, 0.2774], ["Hg", "2a", 0, 0.507, 0], ["Si", "2b", 0, 0.0332, 0.5], ["Te", "4c", 0.1391, 0.7859, 0.8607], ["Se", "4c", 0.1297, 0.2366, 0.4011]], "relaxed_in": "r²SCAN+rVV10", "starting_structure": "a calculated one from the Open Quantum Materials Database"}, "values": {"largest_r_pm_per_V": null, "largest_n3r_pm_per_V": null, "largest_n3r_over_the_permittivity_along_the_field_pm_per_V": null}, "ground_state": {"method": "r²SCAN+rVV10", "program": "dft", "energy_above_hull_meV_per_atom": 31, "magnetic_order": "none"}, "notes_on_the_results": {"notes": ["This run failed a check, so its figures are only in these notes, as calculated, and aren't given as values. In r²SCAN+rVV10 the gap is only 0.23 eV, under our limit of 0.3 eV, below which a response of third order may be far off. In r²SCAN+rVV10 the least direct gap is only 0.23 eV, under our limit of 0.7 eV, below which a response of third order depends strongly on the gap, and may not be converged. In r²SCAN+rVV10 the least direct gap is only 0.23 eV, under our limit of 0.3 eV, below which the response to a field may not be converged.", "The electrons' response keeps r²SCAN's own gap, which is about 0.3 eV on its k-mesh, though a mesh can miss the band edges. The cell is clamped, as above its acoustic resonances, so the part that a piezoelectric strain adds is left out.", "r in pm/V, with its electrons' and its ions' parts in brackets, and x along a, y along b and z normal to both: r₃₂ = +11.2 (+8.06, +3.14), r₄₃ = +10.6 (+8.15, +2.50), r₅₂ = +4.93 (+4.42, +0.51), r₆₃ = +4.65 (+4.40, +0.25), r₄₁ = +4.41 (+4.29, +0.12), r₂₂ = +3.78 (+2.39, +1.39), and the other independent entries are smaller.", "The largest coefficient for any polarisation of the light and direction of the field is 15.0 pm/V, for light polarised at θ = 40° from z and φ = 67° from x, and a field at θ = 43° from z and φ = 72° from x. The clamped permittivity along that field is 17.1.", "Of that coefficient, taken as positive, the electrons give +11.6 pm/V and the ions +3.40. The ions' largest parts come from the vibrations at 33 cm⁻¹ (+1.78 pm/V, with its kinetic energy 50% on Hg, 21% on Te, 19% on Cu and 10% on Se) and 35 cm⁻¹ (+1.52 pm/V, with 45% on Hg, 21% on Te, 21% on Cu and 13% on Se).", "The electrons' refractive index n at low frequency is 3.465 for light polarised at θ = 79° from z and φ = 180° from x; 3.555 along b; 3.567 at θ = 11° from z and φ = 0° from x (x lies along a, and z is normal to a and b). A field E changes the refractive index n by −n³rE/2.", "The product n³r reaches 677 pm/V, for about the same light and field as r.", "The ratio of n³r to the clamped permittivity along the field reaches 40.1 pm/V, for light polarised at θ = 40° from z and φ = 71° from x, and a field at θ = 44° from z and φ = 56° from x. There n is 3.562, the clamped permittivity is 16.6, and r is 14.7 pm/V, of which the electrons give +11.5 pm/V and the ions +3.23. The ions' largest parts come from the vibrations at 33 cm⁻¹ (+1.67 pm/V, with its kinetic energy 50% on Hg, 21% on Te, 19% on Cu and 10% on Se) and 35 cm⁻¹ (+1.35 pm/V, with 45% on Hg, 21% on Te, 21% on Cu and 13% on Se)."]}, "run_times": {"this_property": ["r²SCAN DFPT Raman tensors and χ⁽²⁾ with their ground state (8 atoms, 4×4×4 k-mesh, 8×8×8 k-mesh for the density and further k-points of its own for the field's response): 37 min on 16 vCPUs (AMD EPYC).", "r²SCAN+rVV10 finite-difference Γ-point phonons with their ground state (8 atoms, 200 k-points): 3.6 min on 16 vCPUs (AMD EPYC).", "r²SCAN DFPT permittivity and Born charges with their ground state (8 atoms, 200 k-points, 9×9×9 k-mesh for the density and further k-points of its own for the field's response): 2.8 min on 16 vCPUs (AMD EPYC).", "Together these used 12 vCPU-hours."]}}